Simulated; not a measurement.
{"material": "amorphous Al₂O₃ on Si₃Ge", "family": "amorphous insulators on silicon, germanium and other cubic channels", "design": {"channel": "Si3Ge", "host": "Al", "guest": null, "share": 0.2, "nitrogen": 0}, "what": "one periodic stack of amorphous Al₂O₃ and Si₃Ge(001), with two interfaces", "formula": "Al56Ge24O100Si64", "method": "A stack is periodic, with two abrupt interfaces on Si₃Ge(001), and has no native oxide, interlayer, hydrogen or fixed charge. The insulator has just enough extra anions to take the electrons of the faces' cut bonds. The channel is an unstrained, ordered cell of eight atoms, and not a random alloy. The insulator was melted and quenched between the faces by the learned potential PET-MAD, with every mass set to 25 u, under restraints that keep the channel whole, its back bonds free of anions, the anions apart and the film unpolarised. Then r²SCAN relaxed it for up to about eight steps at one k-point, with the channel's inner planes held, and lined up the two sides by the potentials at their atoms. The insulator's edges are medians over 6 cells of the glass alone, which PET-MAD quenched and r²SCAN relaxed. They are from PBE0 with 1/ε∞ of exact exchange, in one snapshot of PET-MAD's zero-point and 300 K vibrations. The channel's edges are HSE06's at r²SCAN's lattice, with the valence edge raised as spin–orbit coupling raises r²SCAN's. The code is our DFT code, but for the channel's lattice and spin–orbit shift and the glass's ε∞, which are VASP's.", "check_against_measurements": {"summary": "This method failed its check, against internal photoemission from one group on 12 channels and photoemission from seven groups on silicon. Between channels, a change in the insulator's conduction edge over the channel's valence edge was 0.68 eV off (root mean square), where 0.5 was allowed and predicting no change gives 0.70. A change of insulator was 0.69 eV off for electrons, against 0.64, and 0.87 for holes, against 0.92. Without silica, both were about twice as far off as predicting no change. Against internal photoemission, the conduction edges of insulators other than silica lay 0.5 eV too low on silicon, on average, and 0.5 eV too high on germanium. Barriers for holes were 0.7 eV too high on average, and Al₂O₃'s and HfO₂'s on silicon 0.9 to 2.3 eV too high. Nine of the alloy channels weren't compared, SiGe among them. The channel's gap, which the barrier for electrons subtracts, is unchecked, as are the density, the permittivity and the bonds.", "properties": {}}, "caveats": ["The potential feels no long-range field, and it sets where the ions near the interface end up, and so the interface's dipole. Melting eight pairs again in r²SCAN moved their mean barriers by up to 0.7 eV, and the standard errors leave that out.", "A stack has a gap if r²SCAN gives it over 0.3 eV at its one k-point. The others are averaged in, and the mean is unsound if they are the majority.", "By our own rule, a cell is partly crystallised if its cations' strongest Bragg peak is over half a perfect crystal's. Glassy ones have 0.15 to 0.4 of it, and some lie between.", "The hybrid's gaps of these glasses can miss those of real films by about 2 eV either way. Silica's is 9.9 eV against a measured 8.9 (Afanas'ev and Stesmans, 2000)."], "against_photoemission": "This very pair wasn't compared. In the check's Al₂O₃ on Si, the insulator's conduction edge over the channel's valence edge is 1.37 eV below the median of 4 series of measurements (whose values span 0.6 eV), and the barrier for holes is 1.87 eV above the median of 6 series of measurements (whose values span 1.0 eV). This design may miss by another amount.", "this_stack": {"electron_barrier_ev": null, "hole_barrier_ev": null, "r2scan_gap_at_one_k_point_ev": 0.925}, "mean_of_all_stacks": {"electron_barrier_ev": null, "hole_barrier_ev": null, "percent_with_a_gap": 90.0}, "partly_crystallised": false, "strongest_bragg_peak_of_the_cations": 0.198, "mean_atom_of_the_channel_faces": {"bonds_to_insulator_anions": 2.0, "bonds_to_insulator_cations": 0.062, "bonds_along_the_face": 0.0, "share_with_under_four_bonds": 0.0}, "largest_force_left_ev_angstrom": 0.039, "quench_ps": 13.8, "structure_from_learned_potential": {"lattice_angstrom": [[10.99, 0.0, 0.0], [0.0, 10.99, 0.0], [0.0, 0.0, 31.45]], "sites_fractional": [["Si", 0.0336, 0.0302, 0.4406], ["Si", 0.2481, 0.2323, 0.4318], ["Si", 0.0341, 0.5428, 0.4414], ["Si", 0.2448, 0.7384, 0.4375], ["Si", 0.5468, 0.0502, 0.4395], ["Si", 0.7536, 0.252, 0.4366], ["Si", 0.5095, 0.526, 0.4459], ["Si", 0.7958, 0.7718, 0.4448], ["Ge", 0.1269, 0.3823, 0.3972], ["Si", 0.3947, 0.131, 0.3918], ["Ge", 0.131, 0.8798, 0.3965], ["Si", 0.3815, 0.6275, 0.3952], ["Ge", 0.6245, 0.3873, 0.3984], ["Si", 0.8879, 0.1326, 0.3953], ["Ge", 0.6373, 0.878, 0.4019], ["Si", 0.8887, 0.6357, 0.3959], ["Si", 0.0046, 0.2569, 0.3503], ["Ge", 0.2589, 0.0034, 0.3504], ["Si", 0.0053, 0.7576, 0.3501], ["Ge", 0.2543, 0.504, 0.3506], ["Si", 0.5086, 0.2611, 0.3493], ["Ge", 0.7572, 0.0026, 0.352], ["Si", 0.5068, 0.755, 0.3529], ["Ge", 0.7554, 0.5072, 0.3522], ["Si", 0.1236, 0.1264, 0.3058], ["Si", 0.3764, 0.3736, 0.3058], ["Si", 0.1236, 0.6264, 0.3058], ["Si", 0.3764, 0.8736, 0.3058], ["Si", 0.6236, 0.1264, 0.3058], ["Si", 0.8764, 0.3736, 0.3058], ["Si", 0.6236, 0.6264, 0.3058], ["Si", 0.8764, 0.8736, 0.3058], ["Si", 0.9986, 0.0014, 0.263], ["Si", 0.2514, 0.2486, 0.263], ["Si", 0.9986, 0.5014, 0.263], ["Si", 0.2514, 0.7486, 0.263], ["Si", 0.4986, 0.0014, 0.263], ["Si", 0.7514, 0.2486, 0.263], ["Si", 0.4986, 0.5014, 0.263], ["Si", 0.7514, 0.7486, 0.263], ["Ge", 0.1236, 0.3736, 0.2194], ["Si", 0.3764, 0.1264, 0.2194], ["Ge", 0.1236, 0.8736, 0.2194], ["Si", 0.3764, 0.6264, 0.2194], ["Ge", 0.6236, 0.3736, 0.2194], ["Si", 0.8764, 0.1264, 0.2194], ["Ge", 0.6236, 0.8736, 0.2194], ["Si", 0.8764, 0.6264, 0.2194], ["Si", 0.9986, 0.2486, 0.1747], ["Ge", 0.2514, 0.0014, 0.1747], ["Si", 0.9986, 0.7486, 0.1747], ["Ge", 0.2514, 0.5014, 0.1747], ["Si", 0.4986, 0.2486, 0.1747], ["Ge", 0.7514, 0.0014, 0.1747], ["Si", 0.4986, 0.7486, 0.1747], ["Ge", 0.7514, 0.5014, 0.1747], ["Si", 0.1236, 0.1264, 0.131], ["Si", 0.3764, 0.3736, 0.131], ["Si", 0.1236, 0.6264, 0.131], ["Si", 0.3764, 0.8736, 0.131], ["Si", 0.6236, 0.1264, 0.131], ["Si", 0.8764, 0.3736, 0.131], ["Si", 0.6236, 0.6264, 0.131], ["Si", 0.8764, 0.8736, 0.131], ["Si", 0.9945, 0.0022, 0.0905], ["Si", 0.2602, 0.2408, 0.0882], ["Si", 0.0011, 0.4959, 0.0911], ["Si", 0.2508, 0.7509, 0.0864], ["Si", 0.4911, 0.0002, 0.0862], ["Si", 0.7543, 0.2441, 0.0876], ["Si", 0.4963, 0.4995, 0.0889], ["Si", 0.7493, 0.7479, 0.0895], ["Ge", 0.1259, 0.3639, 0.0509], ["Si", 0.3659, 0.1185, 0.0371], ["Ge", 0.1069, 0.8753, 0.0462], ["Si", 0.3706, 0.614, 0.0437], ["Ge", 0.6117, 0.3597, 0.0471], ["Si", 0.8766, 0.1141, 0.0433], ["Ge", 0.6103, 0.8583, 0.0465], ["Si", 0.8777, 0.6208, 0.0499], ["Si", 0.0077, 0.2447, 0.0062], ["Ge", 0.1894, 0.0187, 0.9933], ["Si", 0.0067, 0.7257, 0.0046], ["Ge", 0.2151, 0.5055, 0.0016], ["Si", 0.5235, 0.2176, 0.9991], ["Ge", 0.7297, 0.9887, 0.0022], ["Si", 0.5095, 0.7153, 0.001], ["Ge", 0.7401, 0.4995, 0.0088], ["Al", 0.6281, 0.6865, 0.5101], ["O", 0.5396, 0.8129, 0.5269], ["Al", 0.7514, 0.2112, 0.6766], ["O", 0.2049, 0.1068, 0.6381], ["O", 0.713, 0.1292, 0.9016], ["Al", 0.0998, 0.1942, 0.9076], ["O", 0.9471, 0.277, 0.911], ["O", 0.3826, 0.9619, 0.5539], ["Al", 0.4014, 0.6662, 0.912], ["Al", 0.6094, 0.8392, 0.6541], ["O", 0.1453, 0.636, 0.4534], ["Al", 0.9052, 0.4098, 0.9376], ["O", 0.6809, 0.2482, 0.7302], ["Al", 0.359, 0.8208, 0.837], ["Al", 0.2128, 0.4489, 0.7262], ["O", 0.2551, 0.9045, 0.6843], ["O", 0.1447, 0.131, 0.444], ["O", 0.8326, 0.6841, 0.5829], ["Al", 0.2783, 0.7444, 0.7036], ["O", 0.8983, 0.2025, 0.55], ["O", 0.9706, 0.5261, 0.4891], ["O", 0.5014, 0.0408, 0.9079], ["O", 0.1694, 0.9243, 0.5933], ["O", 0.5567, 0.3444, 0.5782], ["O", 0.1674, 0.4847, 0.6228], ["Al", 0.8456, 0.9885, 0.6627], ["Al", 0.1563, 0.7056, 0.8588], ["O", 0.9958, 0.0601, 0.8935], ["O", 0.5972, 0.6411, 0.4584], ["Al", 0.3041, 0.4308, 0.6079], ["O", 0.6585, 0.9004, 0.8569], ["O", 0.7006, 0.507, 0.6326], ["O", 0.4215, 0.9691, 0.8297], ["O", 0.1503, 0.2872, 0.7204], ["Al", 0.5563, 0.4128, 0.6351], ["O", 0.6287, 0.6268, 0.9855], ["O", 0.2503, 0.6267, 0.8991], ["O", 0.3098, 0.5861, 0.7237], ["Al", 0.3362, 0.1869, 0.6554], ["O", 0.2172, 0.0825, 0.8927], ["Al", 0.2769, 0.0535, 0.5838], ["O", 0.8688, 0.6568, 0.6776], ["O", 0.3766, 0.3403, 0.6466], ["O", 0.7334, 0.5285, 0.7362], ["O", 0.4354, 0.5304, 0.6004], ["O", 0.6297, 0.7329, 0.6983], ["O", 0.767, 0.8615, 0.6425], ["Al", 0.005, 0.3512, 0.7165], ["Al", 0.9196, 0.6955, 0.9131], ["Al", 0.9107, 0.6344, 0.5307], ["O", 0.0974, 0.1683, 0.971], ["Al", 0.8042, 0.0916, 0.5741], ["O", 0.2938, 0.685, 0.6503], ["Al", 0.3309, 0.5488, 0.7971], ["O", 0.8649, 0.3193, 0.6945], ["Al", 0.2312, 0.2958, 0.5224], ["O", 0.7005, 0.3956, 0.7956], ["Al", 0.4818, 0.4572, 0.5462], ["Al", 0.676, 0.0973, 0.7489], ["Al", 0.8675, 0.1564, 0.8836], ["O", 0.4858, 0.5428, 0.7736], ["Al", 0.6615, 0.5906, 0.93], ["O", 0.1202, 0.6368, 0.9957], ["O", 0.0223, 0.7634, 0.5324], ["O", 0.5127, 0.5439, 0.9138], ["O", 0.9219, 0.3562, 0.9896], ["Al", 0.7831, 0.374, 0.747], ["O", 0.1902, 0.4727, 0.7818], ["O", 0.6076, 0.952, 0.763], ["O", 0.8931, 0.8776, 0.4601], ["O", 0.0267, 0.7846, 0.8845], ["O", 0.6566, 0.1463, 0.4514], ["Al", 0.6521, 0.9802, 0.9075], ["O", 0.2279, 0.8589, 0.8652], ["Al", 0.9857, 0.64, 0.7179], ["Al", 0.55, 0.207, 0.9043], ["O", 0.3025, 0.8019, 0.4791], ["Al", 0.9175, 0.3732, 0.5145], ["O", 0.1929, 0.1536, 0.5498], ["O", 0.9451, 0.3914, 0.7676], ["O", 0.3776, 0.4474, 0.8409], ["O", 0.2942, 0.7266, 0.5643], ["O", 0.441, 0.7498, 0.9574], ["O", 0.4085, 0.8218, 0.7349], ["O", 0.8148, 0.1178, 0.6308], ["Al", 0.1409, 0.9595, 0.6487], ["O", 0.923, 0.7562, 0.9645], ["O", 0.5062, 0.2731, 0.9527], ["O", 0.819, 0.3182, 0.476], ["O", 0.62, 0.256, 0.6464], ["O", 0.8438, 0.2108, 0.8337], ["O", 0.6273, 0.1366, 0.8048], ["O", 0.4598, 0.4783, 0.4914], ["Al", 0.5563, 0.194, 0.5984], ["Al", 0.5722, 0.8008, 0.745], ["Al", 0.2852, 0.2273, 0.7466], ["O", 0.5367, 0.9628, 0.6783], ["Al", 0.3958, 0.9634, 0.7025], ["O", 0.7517, 0.6906, 0.8983], ["O", 0.274, 0.2124, 0.8001], ["O", 0.3579, 0.1238, 0.7096], ["Al", 0.137, 0.7771, 0.5735], ["O", 0.6348, 0.0816, 0.5671], ["O", 0.7828, 0.0605, 0.7078], ["Al", 0.6363, 0.7321, 0.8504], ["O", 0.8602, 0.4804, 0.552], ["O", 0.9749, 0.6379, 0.772], ["Al", 0.5376, 0.9799, 0.5365], ["O", 0.617, 0.5683, 0.5476], ["O", 0.7245, 0.9219, 0.9514], ["O", 0.0703, 0.3121, 0.5131], ["O", 0.7877, 0.7136, 0.4983], ["O", 0.3575, 0.3655, 0.7328], ["Al", 0.2963, 0.3016, 0.8449], ["O", 0.6283, 0.1158, 0.9971], ["O", 0.9838, 0.5389, 0.9199], ["O", 0.8569, 0.9528, 0.5566], ["O", 0.4132, 0.1286, 0.6095], ["O", 0.0229, 0.0253, 0.4963], ["O", 0.6132, 0.328, 0.8719], ["Al", 0.3973, 0.6866, 0.6085], ["O", 0.0528, 0.7116, 0.616], ["Al", 0.1452, 0.4903, 0.901], ["O", 0.1639, 0.9221, 0.9508], ["O", 0.6286, 0.5672, 0.8438], ["O", 0.9883, 0.9229, 0.6587], ["O", 0.1164, 0.7141, 0.6986], ["Al", 0.6465, 0.5522, 0.7864], ["O", 0.2829, 0.6947, 0.814], ["Al", 0.4453, 0.4929, 0.7228], ["O", 0.1693, 0.3292, 0.8804], ["Al", 0.5256, 0.4606, 0.8646], ["O", 0.0684, 0.4967, 0.7009], ["Al", 0.0356, 0.5109, 0.7965], ["Al", 0.3672, 0.0635, 0.8752], ["O", 0.549, 0.4991, 0.6837], ["O", 0.0853, 0.5579, 0.8485], ["O", 0.4726, 0.7468, 0.8683], ["Al", 0.0399, 0.1574, 0.5291], ["O", 0.3068, 0.2787, 0.4756], ["O", 0.2091, 0.4409, 0.9514], ["Al", 0.7004, 0.2679, 0.8279], ["Al", 0.894, 0.7543, 0.6306], ["Al", 0.7038, 0.5881, 0.6846], ["O", 0.4103, 0.2173, 0.8718], ["Al", 0.1134, 0.9392, 0.8971], ["Al", 0.1414, 0.6169, 0.6504], ["O", 0.497, 0.0211, 0.486], ["O", 0.6342, 0.7266, 0.7909], ["Al", 0.3732, 0.8202, 0.5265], ["O", 0.3213, 0.3848, 0.5549], ["Al", 0.744, 0.5489, 0.5821], ["Al", 0.5795, 0.9885, 0.8174], ["O", 0.5225, 0.7739, 0.6158], ["O", 0.7579, 0.4735, 0.9492], ["Al", 0.9352, 0.8954, 0.5141]]}, "structure_after_r2scan": {"lattice_angstrom": [[10.99, 0.0, 0.0], [0.0, 10.99, 0.0], [0.0, 0.0, 31.45]], "sites_fractional": [["Si", 0.0311, 0.0333, 0.4362], ["Si", 0.2481, 0.2316, 0.4292], ["Si", 0.0306, 0.542, 0.4384], ["Si", 0.2401, 0.7379, 0.4333], ["Si", 0.5438, 0.0487, 0.4361], ["Si", 0.751, 0.25, 0.4329], ["Si", 0.5036, 0.5261, 0.4418], ["Si", 0.7908, 0.7709, 0.4403], ["Ge", 0.1248, 0.3813, 0.3963], ["Si", 0.3936, 0.1309, 0.3898], ["Ge", 0.1256, 0.8796, 0.3943], ["Si", 0.3777, 0.6274, 0.3926], ["Ge", 0.621, 0.3864, 0.3971], ["Si", 0.8856, 0.1334, 0.3927], ["Ge", 0.6319, 0.876, 0.4002], ["Si", 0.8854, 0.6333, 0.3938], ["Si", 0.0045, 0.2565, 0.349], ["Ge", 0.2574, 0.0031, 0.3492], ["Si", 0.0029, 0.7557, 0.3486], ["Ge", 0.2518, 0.5027, 0.3491], ["Si", 0.5077, 0.2604, 0.348], ["Ge", 0.7557, 0.0016, 0.3509], ["Si", 0.5052, 0.7538, 0.3514], ["Ge", 0.7534, 0.5055, 0.3508], ["Si", 0.1236, 0.1264, 0.3058], ["Si", 0.3764, 0.3736, 0.3058], ["Si", 0.1236, 0.6264, 0.3058], ["Si", 0.3764, 0.8736, 0.3058], ["Si", 0.6236, 0.1264, 0.3058], ["Si", 0.8764, 0.3736, 0.3058], ["Si", 0.6236, 0.6264, 0.3058], ["Si", 0.8764, 0.8736, 0.3058], ["Si", 0.9986, 0.0014, 0.263], ["Si", 0.2514, 0.2486, 0.263], ["Si", 0.9986, 0.5014, 0.263], ["Si", 0.2514, 0.7486, 0.263], ["Si", 0.4986, 0.0014, 0.263], ["Si", 0.7514, 0.2486, 0.263], ["Si", 0.4986, 0.5014, 0.263], ["Si", 0.7514, 0.7486, 0.263], ["Ge", 0.1236, 0.3736, 0.2194], ["Si", 0.3764, 0.1264, 0.2194], ["Ge", 0.1236, 0.8736, 0.2194], ["Si", 0.3764, 0.6264, 0.2194], ["Ge", 0.6236, 0.3736, 0.2194], ["Si", 0.8764, 0.1264, 0.2194], ["Ge", 0.6236, 0.8736, 0.2194], ["Si", 0.8764, 0.6264, 0.2194], ["Si", 0.9986, 0.2486, 0.1747], ["Ge", 0.2514, 0.0014, 0.1747], ["Si", 0.9986, 0.7486, 0.1747], ["Ge", 0.2514, 0.5014, 0.1747], ["Si", 0.4986, 0.2486, 0.1747], ["Ge", 0.7514, 0.0014, 0.1747], ["Si", 0.4986, 0.7486, 0.1747], ["Ge", 0.7514, 0.5014, 0.1747], ["Si", 0.1236, 0.1264, 0.131], ["Si", 0.3764, 0.3736, 0.131], ["Si", 0.1236, 0.6264, 0.131], ["Si", 0.3764, 0.8736, 0.131], ["Si", 0.6236, 0.1264, 0.131], ["Si", 0.8764, 0.3736, 0.131], ["Si", 0.6236, 0.6264, 0.131], ["Si", 0.8764, 0.8736, 0.131], ["Si", 0.9943, 0.0017, 0.0894], ["Si", 0.2583, 0.2433, 0.0877], ["Si", 0.9998, 0.4963, 0.0907], ["Si", 0.2498, 0.751, 0.0858], ["Si", 0.4906, 0.0013, 0.0856], ["Si", 0.7535, 0.2447, 0.0868], ["Si", 0.4956, 0.4996, 0.088], ["Si", 0.7474, 0.7492, 0.0888], ["Ge", 0.1244, 0.3659, 0.0495], ["Si", 0.3666, 0.1226, 0.0361], ["Ge", 0.1051, 0.8731, 0.0444], ["Si", 0.3685, 0.6144, 0.0423], ["Ge", 0.611, 0.3604, 0.0452], ["Si", 0.8754, 0.1149, 0.0417], ["Ge", 0.6103, 0.8624, 0.0446], ["Si", 0.8766, 0.6218, 0.049], ["Si", 0.0061, 0.2462, 0.0043], ["Ge", 0.1892, 0.0172, 0.9922], ["Si", 0.0031, 0.7238, 0.0023], ["Ge", 0.2113, 0.5076, 0.9993], ["Si", 0.5225, 0.2197, 0.9964], ["Ge", 0.7272, 0.9928, 0.9994], ["Si", 0.5064, 0.7195, 0.0002], ["Ge", 0.7361, 0.5039, 0.0081], ["Al", 0.6203, 0.6894, 0.5057], ["O", 0.532, 0.8163, 0.5219], ["Al", 0.7395, 0.2152, 0.6734], ["O", 0.2037, 0.1169, 0.6334], ["O", 0.7082, 0.1314, 0.8965], ["Al", 0.0955, 0.1984, 0.9065], ["O", 0.9423, 0.2814, 0.9084], ["O", 0.3755, 0.9654, 0.55], ["Al", 0.3964, 0.6703, 0.911], ["Al", 0.6011, 0.8453, 0.6499], ["O", 0.1426, 0.6344, 0.4496], ["Al", 0.9014, 0.4134, 0.936], ["O", 0.6677, 0.252, 0.7265], ["Al", 0.3518, 0.8247, 0.8351], ["Al", 0.2004, 0.4568, 0.7211], ["O", 0.2443, 0.9155, 0.682], ["O", 0.1448, 0.1292, 0.4399], ["O", 0.8201, 0.6823, 0.5774], ["Al", 0.2662, 0.7537, 0.6984], ["O", 0.8927, 0.2065, 0.546], ["O", 0.9666, 0.5263, 0.4861], ["O", 0.498, 0.0424, 0.9053], ["O", 0.1604, 0.9319, 0.5903], ["O", 0.5488, 0.3517, 0.574], ["O", 0.1606, 0.496, 0.6204], ["Al", 0.8378, 0.9948, 0.6592], ["Al", 0.1499, 0.71, 0.8573], ["O", 0.9915, 0.0653, 0.8896], ["O", 0.5911, 0.6413, 0.4542], ["Al", 0.2944, 0.4392, 0.6039], ["O", 0.6516, 0.9025, 0.8533], ["O", 0.6887, 0.5115, 0.6285], ["O", 0.4142, 0.9726, 0.8273], ["O", 0.1375, 0.2921, 0.7175], ["Al", 0.5436, 0.4176, 0.6317], ["O", 0.6263, 0.6316, 0.9845], ["O", 0.2458, 0.6302, 0.8966], ["O", 0.2955, 0.5911, 0.7121], ["Al", 0.3355, 0.1941, 0.6511], ["O", 0.2129, 0.0873, 0.8902], ["Al", 0.2719, 0.0581, 0.5805], ["O", 0.856, 0.6574, 0.6733], ["O", 0.3729, 0.3477, 0.6409], ["O", 0.7179, 0.5325, 0.7327], ["O", 0.4234, 0.5398, 0.5955], ["O", 0.6203, 0.7397, 0.6941], ["O", 0.7619, 0.8653, 0.638], ["Al", 0.9921, 0.3555, 0.7143], ["Al", 0.9135, 0.6978, 0.9107], ["Al", 0.9017, 0.6345, 0.5263], ["O", 0.0948, 0.1724, 0.9682], ["Al", 0.7972, 0.0963, 0.5703], ["O", 0.2793, 0.7073, 0.6431], ["Al", 0.3209, 0.5511, 0.7977], ["O", 0.8526, 0.3231, 0.6918], ["Al", 0.2247, 0.297, 0.5189], ["O", 0.6836, 0.3978, 0.7919], ["Al", 0.4712, 0.4625, 0.542], ["Al", 0.6639, 0.1016, 0.7453], ["Al", 0.8641, 0.1629, 0.88], ["O", 0.4672, 0.5496, 0.7691], ["Al", 0.6576, 0.596, 0.9295], ["O", 0.1187, 0.64, 0.9906], ["O", 0.0128, 0.7669, 0.5282], ["O", 0.5093, 0.5493, 0.912], ["O", 0.9223, 0.3581, 0.9871], ["Al", 0.7695, 0.3788, 0.744], ["O", 0.183, 0.4847, 0.7767], ["O", 0.5931, 0.9571, 0.759], ["O", 0.8839, 0.8796, 0.4556], ["O", 0.0201, 0.7881, 0.8821], ["O", 0.6566, 0.1417, 0.4471], ["Al", 0.649, 0.9824, 0.9048], ["O", 0.2206, 0.8636, 0.8628], ["Al", 0.9743, 0.6439, 0.7139], ["Al", 0.5467, 0.2091, 0.9022], ["O", 0.2987, 0.8056, 0.4738], ["Al", 0.9112, 0.3707, 0.5117], ["O", 0.1868, 0.1545, 0.5456], ["O", 0.9322, 0.3995, 0.7649], ["O", 0.3718, 0.4491, 0.8393], ["O", 0.2833, 0.7337, 0.559], ["O", 0.4414, 0.7542, 0.9555], ["O", 0.3984, 0.8253, 0.7296], ["O", 0.8025, 0.123, 0.6267], ["Al", 0.1342, 0.9744, 0.6459], ["O", 0.9182, 0.7545, 0.9622], ["O", 0.5004, 0.2768, 0.9501], ["O", 0.8163, 0.3176, 0.4719], ["O", 0.6103, 0.2625, 0.6425], ["O", 0.8389, 0.2219, 0.8307], ["O", 0.6247, 0.1385, 0.8014], ["O", 0.4509, 0.4785, 0.487], ["Al", 0.5515, 0.2011, 0.5939], ["Al", 0.5604, 0.8049, 0.7413], ["Al", 0.2753, 0.2352, 0.7425], ["O", 0.5249, 0.9682, 0.6727], ["Al", 0.3873, 0.9701, 0.6992], ["O", 0.7445, 0.6915, 0.895], ["O", 0.2702, 0.222, 0.7962], ["O", 0.3511, 0.1316, 0.7054], ["Al", 0.1266, 0.7859, 0.5698], ["O", 0.6285, 0.0881, 0.5623], ["O", 0.7674, 0.0642, 0.7034], ["Al", 0.6271, 0.7346, 0.8476], ["O", 0.8491, 0.4791, 0.5474], ["O", 0.966, 0.6449, 0.7681], ["Al", 0.5309, 0.9829, 0.5333], ["O", 0.6068, 0.571, 0.5427], ["O", 0.7231, 0.9244, 0.9483], ["O", 0.0647, 0.3116, 0.5083], ["O", 0.7803, 0.7141, 0.4934], ["O", 0.3444, 0.3722, 0.7264], ["Al", 0.2914, 0.3015, 0.843], ["O", 0.6273, 0.1189, 0.9895], ["O", 0.9783, 0.5412, 0.916], ["O", 0.8489, 0.9583, 0.5517], ["O", 0.4092, 0.1354, 0.6043], ["O", 0.0155, 0.0275, 0.4915], ["O", 0.6078, 0.3319, 0.8697], ["Al", 0.388, 0.6969, 0.6034], ["O", 0.0373, 0.7208, 0.6116], ["Al", 0.1399, 0.493, 0.8987], ["O", 0.1586, 0.9266, 0.9483], ["O", 0.6153, 0.5709, 0.8395], ["O", 0.9853, 0.9501, 0.6585], ["O", 0.1034, 0.7205, 0.6939], ["Al", 0.6293, 0.5552, 0.7827], ["O", 0.2756, 0.6999, 0.8116], ["Al", 0.4294, 0.5018, 0.7177], ["O", 0.1648, 0.3321, 0.8777], ["Al", 0.5197, 0.4639, 0.8637], ["O", 0.053, 0.5004, 0.6984], ["Al", 0.0275, 0.5188, 0.7932], ["Al", 0.3632, 0.0654, 0.874], ["O", 0.5367, 0.5065, 0.6795], ["O", 0.0825, 0.562, 0.845], ["O", 0.4647, 0.7503, 0.8663], ["Al", 0.0341, 0.158, 0.5255], ["O", 0.3054, 0.2756, 0.4734], ["O", 0.2022, 0.4424, 0.9487], ["Al", 0.6931, 0.2722, 0.8255], ["Al", 0.8764, 0.748, 0.6252], ["Al", 0.69, 0.5915, 0.6809], ["O", 0.4078, 0.2178, 0.8684], ["Al", 0.1078, 0.9449, 0.895], ["Al", 0.1324, 0.6309, 0.6457], ["O", 0.4923, 0.0249, 0.4828], ["O", 0.6205, 0.7303, 0.7871], ["Al", 0.3653, 0.8256, 0.5216], ["O", 0.3101, 0.3909, 0.5512], ["Al", 0.7319, 0.5461, 0.5773], ["Al", 0.5718, 0.992, 0.8144], ["O", 0.5173, 0.7787, 0.6107], ["O", 0.7552, 0.4789, 0.9481], ["Al", 0.9261, 0.898, 0.5094]]}, "definitions": "The barrier for holes is the channel's valence edge less the insulator's, and that for electrons is the insulator's conduction edge less the channel's. By our own rule, the glass's valence edge passes over one filled level for every 20 anions, which in oxides usually puts it 0.2 to 0.7 eV under the highest, and with nitrogen can put it further. Its conduction edge passes over up to as many empty levels that are spread over fewer than ten atoms.", "notes_on_the_results": {"why_null": "On silicon, melts by this potential put the conduction edges of Al₂O₃, AlN and ZrO₂ 0.9 to 1.7 eV below those from internal photoemission. Si₃Ge wasn't compared, but its faces are mostly silicon, so its barriers are left null too where the cations are mostly Al or mostly Zr."}, "run_times": ["r²SCAN and HSE06 on the channel's crystal in our DFT code (8 atoms): 120 s on 16 vCPUs (Intel Xeon).", "melt, quench and vibrations of the glass with PET-MAD, 6 runs (125 atoms): 1,840 to 2,189 s each on 4 vCPUs (Intel Xeon).", "r²SCAN relaxation of the glass in our DFT code, 6 runs (125 atoms): 111 to 282 s each on 16 vCPUs (AMD EPYC, Intel Xeon).", "levels of the glass in our DFT code, once with HSE06 and twice with dielectric-dependent PBE0, 6 runs (125 atoms): 141 to 354 s each on 16 vCPUs (AMD EPYC, Intel Xeon).", "melt and quench of the insulator on the channel with PET-MAD, 10 runs (244 atoms): 630 to 5,012 s each on 16 vCPUs (AMD EPYC, Intel Xeon).", "r²SCAN relaxation of the stack in our DFT code, 10 runs (244 atoms): 83 to 312 s each on 16 vCPUs (AMD EPYC, Intel Xeon)."]}